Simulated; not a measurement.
{"film": "amorphous In–Zn oxide (In:Zn = 2:1)", "defect": "one added H", "series": "Added H atoms in amorphous In–Zn oxide (In:Zn = 2:1), from site to site", "method": "Plane-wave PAW DFT in our DFT code, at the one k-point (¼, ¼, ¼) and at the film's own fixed lattice. r²SCAN found the structures, with the middle of a smooth cutoff at 330 eV in the searches and then at 540 eV. HSE06, DD-PBE0 and HISS are single points at those structures, at 510 eV. DD-PBE0 has 1/ε∞ = 0.246 of exact exchange, by the film's calculated ε∞, and HISS is a double range-separated hybrid. An even number of electrons was relaxed without spin, and then tested for a lower magnetic state in r²SCAN, but in the hybrids only at saddles with a narrow gap. \"HSE06, relaxed\" is no single point, but has each structure converged again in HSE06. At each charge DFT relaxed starting structures about the site, and for a full shell that stayed there a learned potential proposed more. The lowest form at the site was taken, which needn't be the lowest in the cell. Where hops were searched, it then settled, step by step, into any lower minimum that it reaches with its electrons kept, either over less than 0.2 eV or, if that minimum is no hop away, by a way no higher than its lowest hop. Values are for the settled form unless they say otherwise. H was searched throughout one sphere, of radius 3.5 Å about an O, so its forms lie at different places. At +1 it's a hydroxyl. At −1 it was searched as H⁻ on metal, and separately as a hydroxyl beside two electrons that metals trap within 4.2 Å of the H, and a level takes the lower of those in each method unless it says otherwise. That second search mostly began by drawing two metals together as the O between them made way. It had no learned potential, hops or settling, so how fast its form arises is unknown, and charge 0 wasn't started from it. A hop moves an O or H by over 1.5 Å to another site, or changes what an H is bonded to. It keeps any trapped electrons at every minimum and saddle on its way, and in r²SCAN has a barrier back of at least 0.15 eV. Its barrier is r²SCAN's highest saddle over the start, with no zero-point energy or correction for images. Where it has several, those within 0.1 eV of that one were tested too, and some lower ones, as where its prefactor is large. Its rate adds the waiting time over any of them that lengthens the wait by a quarter or more in some method. An untested one may still be the slowest. A rate is along that one way, and counts no time in any minimum but the start. A hop's end may fall further. A single hop may be undone, so these aren't the activation energies of diffusion. Climbing-image nudged elastic bands (NEBs) ran towards the likeliest neighbouring minima. A saddle was sought at each hump, and any that converged was relaxed down both sides, until saddles, or NEBs with no hump, joined the two ends, or a few rounds had run. The lowest hops found are given, with each sort of end in turn. Rates are from harmonic transition-state theory with quantum modes and no thermal expansion, times Skodje and Truhlar's tunnelling factor for a parabolic barrier. A prefactor is one saddle's rate divided by exp(−barrier/kT), so it includes the zero-point energy, which the barrier leaves out. Every method's rate has r²SCAN's prefactor, in which any other mode within 15 cm⁻¹ of zero counts as 15. The modes are the whole cell's, at the lower cutoff. Structures and charges are r²SCAN's. In, Ga and Zn count as bonded to O within 2.65, 2.35 and 2.5 Å, and to H within 2.45, 2.2 and 2.25. A bond to O is broken or made if it passes that by 0.15 Å on both sides. Coordinates are in Å from the O, the vacant site, the H or the middle of two H.", "film's_making": "The film is modelled by 8 cubic, periodic and stoichiometric cells of 168 atoms, with no surface and no hydrogen of their own. A learned potential cooled each from a melt, at 30 K/ps from 1,900 to 700 K, at no pressure. Most compositions were cooled more slowly, but those like this one then tend to crystallise. r²SCAN relaxed the cells to zero pressure, though a cube keeps a shear stress of about 1 GPa, and aged them: it put a vacancy (neutral, and +2) or a proton at each O, or a hydride beside each metal atom, relaxed, undid that and relaxed again, and kept any form that was over 0.04 eV lower with no O–O or metal–metal bond. A wider search can still find lower ones. A sputtered or ALD film isn't made so, and its structure may differ.", "known_errors": "At 34 sites r²SCAN's search was repeated with twice the effort and another seed. Of their 50 lowest barriers, 37 stayed within 0.05 eV. The rest moved by a median of 24%, and three several-fold, mostly as the defect began in another form. At the full cutoff and with opposite finite differences, 12 hops' r²SCAN prefactors moved by 0.08 of a decade (root mean square; 20%), but the harmonic approximation itself wasn't tested. Converged again in cells eight times as large, in r²SCAN at the lower cutoff, 61 barriers moved by 0.10 eV (root mean square; 12% of their mean), and most where the defect rearranges the film widely. Nine more had saddles whose filled level lay over r²SCAN's conduction edge or within 0.3 eV of it, and at least four of those ionised. Even with their electrons kept at the defect, the nine fell by 25% on average (17% in HSE06 at those structures), and two by over 75%. At the same structures, 31 r²SCAN barriers differed in VASP by 0.05 eV (root mean square; 6%). Against the RPA at the same structures, 36 barriers of defects with H were on average 12% lower in r²SCAN, and 7 to 8% in HSE06 and DD-PBE0, while HISS's scattered by 12%. For 24 of bare vacancies, the root mean square difference was 5% in HSE06 and DD-PBE0, 10% in r²SCAN and 14% in HISS. ", "lab_check": "We found no measurement of single hops in a film, or of H⁻'s, so only H⁺'s long-range diffusion was tested. For H⁺ in crystalline In₂O₃, HSE06's diffusivity at 450 °C was 6 times the measured one, within our bar of 30 times, but its activation energy was 44% (0.21 eV) too high, which misses our bar of 25%. In amorphous InGaZnO₄, HSE06's diffusivity (a geometric mean of eight cells) was off from four measured ones by a factor of 12 (from the logarithms' root mean square), within the bar of 30, being about 12 times too low at 100 °C and 19 times too high at 400. Its activation energy was 54% (0.44 eV) over the slope through those four, which misses the bar of 25%, and the other methods' were 46 to 68% over. The search was widened after the first comparison, in which HSE06 had a factor of 14 and 61%. The four are from one study, by way of a later paper's figure, of films rich in H whose ratio we took to be 1:1:1, and don't lie on one line: deuterium's slope up to 200 °C is 0.89 eV, and H's from 300 °C is 1.29. In crystalline ZnO, where we set no bar as measured slopes disagree, HSE06's diffusivity at 300 °C was about 85 times two measured ones, which traps may lower. Models of films' anneals and transistors' drift that were built on like calculations have missed their tests against measurements.", "cell": {"atoms": "In48 Zn24 O96", "side_Å": 13.01, "film's_density_g/cm³": 6.48}, "site": "cell 7, site 147, an O that was chosen at random, apart from its cell's others", "charges": [{"charge": "+1", "start": {"hydrogen_is": "a hydroxyl", "hydrogen": [{"nearest_O_Å": 0.993, "next_O_Å": 1.74, "between_those_O_Å": 2.7, "nearest_O's_metals": "In at 2.23 Å (5 O), In at 2.25 Å (5 O), In at 2.29 Å (6 O)", "Bader_charge_e": 0.61}]}, "search": "15 relaxations at neighbouring places, 26 NEBs and 30 saddles, after pooling with another search in this cell", "hops": [{"hop": "the proton moves to another O", "saddles_on_the_way": 2, "at_the_highest": "H turns on its O", "H_moves_Å": [2.86], "film's_change": {"furthest_move": "Zn by 0.87 Å", "move_over_0.5_Å": "1 Zn and 1 O", "bonds_broken": "1 Zn–O", "bonds_made": "1 In–O and 1 Zn–O"}, "saddle": {"its_unstable_mode_moves_most": "H", "hydrogen": [{"nearest_O_Å": 0.957, "next_O_Å": 2.21, "between_those_O_Å": 2.91, "nearest_O's_metals": "Zn at 1.89 Å (5 O), In at 2.08 Å (6 O)", "Bader_charge_e": 0.56}], "atoms_within_3.5_Å_of_the_moving_H_xyz": "H 0.00 0.00 0.00; O 0.06 -0.73 0.61; O 0.93 2.00 0.14; In -0.31 1.84 -1.53; Zn -1.26 -0.67 1.97; O -1.40 -0.13 -1.99; In 2.08 -1.12 0.90; O 2.32 -0.35 -1.13; Zn -0.17 2.56 1.68; O -2.62 -1.74 0.31; O -0.65 1.04 2.94; O -2.31 2.22 -0.90; O 1.34 -3.14 0.59", "imaginary_wavenumber_cm⁻¹": 483}, "end": {"hydrogen_is": "a hydroxyl", "hydrogen": [{"nearest_O_Å": 1.021, "next_O_Å": 1.55, "between_those_O_Å": 2.54, "nearest_O's_metals": "Zn at 1.89 Å (4 O), In at 2.18 Å (6 O), In at 2.30 Å (6 O)", "Bader_charge_e": 0.62}]}, "end_over_the_start_eV": {"r²SCAN": 0.31, "HSE06": 0.28, "DD-PBE0": 0.29, "HISS": 0.28, "HSE06, relaxed": 0.27}, "barrier_eV": {"r²SCAN": 0.82, "HSE06": 0.82, "DD-PBE0": 0.82, "HISS": 0.89, "HSE06, relaxed": 0.81}, "barrier's_range_across_methods": {"eV": 0.08, "percent_of_their_mean": 10}, "zero-point_change_eV": -0.05, "rates": {"100 °C": {"prefactor_THz": 390.0, "log10_of_the_rate_per_second": {"r²SCAN": 3.5, "HSE06": 3.6, "DD-PBE0": 3.5, "HISS": 2.6, "HSE06, relaxed": 3.7}, "range_in_decades": 1.1, "H's_rate_over_D's": 1.4}, "250 °C": {"prefactor_THz": 370.0, "log10_of_the_rate_per_second": {"r²SCAN": 6.7, "HSE06": 6.7, "DD-PBE0": 6.7, "HISS": 6.0, "HSE06, relaxed": 6.8}, "range_in_decades": 0.8, "H's_rate_over_D's": 1.3}, "400 °C": {"prefactor_THz": 380.0, "log10_of_the_rate_per_second": {"r²SCAN": 8.4, "HSE06": 8.5, "DD-PBE0": 8.4, "HISS": 7.9, "HSE06, relaxed": 8.5}, "range_in_decades": 0.6, "H's_rate_over_D's": 1.3}}}, {"hop": "the proton moves to another O", "saddles_on_the_way": 6, "at_the_highest": "H turns on its O", "H_moves_Å": [4.44], "film's_change": {"furthest_move": "Zn by 0.58 Å", "move_over_0.5_Å": "1 Zn", "bonds_broken": "1 Zn–O", "bonds_made": "1 In–O and 1 Zn–O"}, "saddle": {"its_unstable_mode_moves_most": "H", "hydrogen": [{"nearest_O_Å": 0.976, "next_O_Å": 2.06, "between_those_O_Å": 2.73, "nearest_O's_metals": "In at 2.11 Å (5 O), In at 2.30 Å (5 O)", "Bader_charge_e": 0.56}], "atoms_within_3.5_Å_of_the_moving_H_xyz": "H 0.00 0.00 0.00; O -0.40 0.32 0.83; O -0.87 -1.41 -1.23; In -2.28 -0.21 -0.38; O 0.94 2.06 -0.84; In 2.35 0.61 -0.03; In 0.17 -1.22 2.16; O 2.17 -1.38 0.80; O 2.05 -0.14 -1.95; In -0.78 2.90 0.06; O -2.31 1.84 -0.98; In 0.56 -1.57 -2.79; Zn -0.49 -3.20 -0.55; O -0.45 -3.08 1.35; O 2.41 1.66 1.75", "imaginary_wavenumber_cm⁻¹": 101}, "end": {"hydrogen_is": "a hydroxyl", "hydrogen": [{"nearest_O_Å": 0.985, "next_O_Å": 1.77, "between_those_O_Å": 2.59, "nearest_O's_metals": "Zn at 2.08 Å (4 O), In at 2.18 Å (5 O), In at 2.23 Å (6 O)", "Bader_charge_e": 0.57}]}, "end_over_the_start_eV": {"r²SCAN": 0.7, "HSE06": 0.75, "DD-PBE0": 0.75, "HISS": 0.82, "HSE06, relaxed": 0.75}, "barrier_eV": {"r²SCAN": 0.99, "HSE06": 1.09, "DD-PBE0": 1.09, "HISS": 1.17, "HSE06, relaxed": 1.1}, "barrier's_range_across_methods": {"eV": 0.19, "percent_of_their_mean": 17}, "zero-point_change_eV": -0.03, "other_saddles_that_slow_it": [{"over_r²SCAN's_highest_eV": {"r²SCAN": -0.03, "HSE06": -0.07, "DD-PBE0": -0.06, "HISS": -0.08}, "imaginary_wavenumber_cm⁻¹": 69, "zero-point_change_eV": -0.03, "prefactor_THz": {"100 °C": 39.0, "250 °C": 37.0, "400 °C": 36.0}}], "rates": {"100 °C": {"prefactor_THz": 21.0, "log10_of_the_rate_per_second": {"r²SCAN": -0.1, "HSE06": -1.4, "DD-PBE0": -1.4, "HISS": -2.6, "HSE06, relaxed": -1.6}, "range_in_decades": 2.5, "H's_rate_over_D's": 1.0}, "250 °C": {"prefactor_THz": 21.0, "log10_of_the_rate_per_second": {"r²SCAN": 3.7, "HSE06": 2.8, "DD-PBE0": 2.8, "HISS": 2.0, "HSE06, relaxed": 2.6}, "range_in_decades": 1.8, "H's_rate_over_D's": 1.0}, "400 °C": {"prefactor_THz": 21.0, "log10_of_the_rate_per_second": {"r²SCAN": 5.8, "HSE06": 5.1, "DD-PBE0": 5.1, "HISS": 4.5, "HSE06, relaxed": 5.0}, "range_in_decades": 1.3, "H's_rate_over_D's": 1.0}}, "notes": ["Its rates, and H's over D's (in r²SCAN), count the other saddle given too, while the barrier and the prefactor beside them are those of r²SCAN's highest alone. A height over it is from single points at both saddles, as the search left them, with spin tested only at a narrow gap. Relaxed HSE06 takes HSE06's."]}, {"hop": "the proton moves to another O", "saddles_on_the_way": 2, "H_moves_Å": [2.88], "film's_change": {"furthest_move": "O by 0.83 Å", "move_over_0.5_Å": "3 O, 2 Zn and 1 In", "bonds_broken": "2 Zn–O", "bonds_made": "1 In–O and 3 Zn–O"}, "saddle": {"its_unstable_mode_moves_most": "H", "hydrogen": [{"nearest_O_Å": 1.198, "next_O_Å": 1.3, "between_those_O_Å": 2.43, "nearest_O's_metals": "Zn at 1.96 Å (4 O), In at 2.09 Å (5 O), In at 2.34 Å (6 O)", "Bader_charge_e": 0.59}], "atoms_within_3.5_Å_of_the_moving_H_xyz": "H 0.00 0.00 0.00; O 0.15 1.01 -0.62; O -0.41 -0.67 1.04; Zn -1.12 1.27 0.84; In 2.20 0.92 -0.24; O 2.05 -1.14 -0.74; In -1.87 -1.88 0.05; O -2.57 -0.07 -0.85; O 2.14 0.16 1.82; In 0.50 -0.56 3.06; O -1.24 -2.27 -1.88; In 0.93 -2.00 -2.33; In 2.60 -1.88 1.16; O -0.48 2.85 1.86", "imaginary_wavenumber_cm⁻¹": 1196}, "end": {"hydrogen_is": "a hydroxyl", "hydrogen": [{"nearest_O_Å": 0.995, "next_O_Å": 1.71, "between_those_O_Å": 2.7, "nearest_O's_metals": "Zn at 2.08 Å (4 O), In at 2.27 Å (6 O), In at 2.28 Å (5 O)", "Bader_charge_e": 0.6}]}, "end_over_the_start_eV": {"r²SCAN": 0.11, "HSE06": 0.14, "DD-PBE0": 0.14, "HISS": 0.16, "HSE06, relaxed": 0.13}, "barrier_eV": {"r²SCAN": 1.14, "HSE06": 1.22, "DD-PBE0": 1.22, "HISS": 1.33, "HSE06, relaxed": 1.22}, "barrier's_range_across_methods": {"eV": 0.19, "percent_of_their_mean": 15}, "zero-point_change_eV": -0.14, "rates": {"100 °C": {"prefactor_THz": 4700.0, "log10_of_the_rate_per_second": {"r²SCAN": 0.3, "HSE06": -0.8, "DD-PBE0": -0.8, "HISS": -2.3, "HSE06, relaxed": -0.8}, "range_in_decades": 2.5, "H's_rate_over_D's": 6.1}, "250 °C": {"prefactor_THz": 980.0, "log10_of_the_rate_per_second": {"r²SCAN": 4.0, "HSE06": 3.2, "DD-PBE0": 3.2, "HISS": 2.2, "HSE06, relaxed": 3.3}, "range_in_decades": 1.8, "H's_rate_over_D's": 3.2}, "400 °C": {"prefactor_THz": 490.0, "log10_of_the_rate_per_second": {"r²SCAN": 6.1, "HSE06": 5.6, "DD-PBE0": 5.5, "HISS": 4.7, "HSE06, relaxed": 5.6}, "range_in_decades": 1.4, "H's_rate_over_D's": 2.4}}}, {"hop": "the proton moves to another O", "saddles_on_the_way": 4, "at_the_highest": "H turns on its O", "H_moves_Å": [4.57], "film's_change": {"furthest_move": "O by 0.74 Å", "move_over_0.5_Å": "2 O and 2 Zn", "bonds_broken": "1 Zn–O", "bonds_made": "2 In–O and 2 Zn–O"}, "saddle": {"its_unstable_mode_moves_most": "H", "hydrogen": [{"nearest_O_Å": 0.968, "next_O_Å": 1.96, "between_those_O_Å": 2.74, "nearest_O's_metals": "In at 2.09 Å (5 O), In at 2.17 Å (5 O)", "Bader_charge_e": 0.57}], "atoms_within_3.5_Å_of_the_moving_H_xyz": "H 0.00 0.00 0.00; O -0.34 -0.90 0.07; O 0.79 1.09 -1.42; In 2.21 -0.46 -0.69; In -0.90 2.18 -0.69; O 2.29 0.69 1.03; Zn 0.58 1.27 2.25; In -2.16 -1.08 -1.10; In 0.18 -2.30 1.54; O 0.40 2.72 0.86; O -1.21 0.64 2.58; O -2.31 0.96 -1.65; O 2.20 -2.43 0.12; Zn 2.20 2.46 0.03; O 1.94 -1.08 -2.64", "imaginary_wavenumber_cm⁻¹": 382}, "end": {"hydrogen_is": "a hydroxyl", "hydrogen": [{"nearest_O_Å": 1.032, "next_O_Å": 1.51, "between_those_O_Å": 2.53, "nearest_O's_metals": "In at 2.19 Å (6 O), In at 2.21 Å (6 O), In at 2.32 Å (5 O)", "Bader_charge_e": 0.63}]}, "end_over_the_start_eV": {"r²SCAN": 0.18, "HSE06": 0.27, "DD-PBE0": 0.26, "HISS": 0.35, "HSE06, relaxed": 0.26}, "barrier_eV": {"r²SCAN": 1.15, "HSE06": 1.21, "DD-PBE0": 1.21, "HISS": 1.29, "HSE06, relaxed": 1.2}, "barrier's_range_across_methods": {"eV": 0.14, "percent_of_their_mean": 12}, "zero-point_change_eV": -0.05, "rates": {"100 °C": {"prefactor_THz": 160.0, "log10_of_the_rate_per_second": {"r²SCAN": -1.3, "HSE06": -2.1, "DD-PBE0": -2.1, "HISS": -3.2, "HSE06, relaxed": -2.0}, "range_in_decades": 1.9, "H's_rate_over_D's": 1.3}, "250 °C": {"prefactor_THz": 150.0, "log10_of_the_rate_per_second": {"r²SCAN": 3.1, "HSE06": 2.6, "DD-PBE0": 2.6, "HISS": 1.7, "HSE06, relaxed": 2.6}, "range_in_decades": 1.4, "H's_rate_over_D's": 1.3}, "400 °C": {"prefactor_THz": 150.0, "log10_of_the_rate_per_second": {"r²SCAN": 5.6, "HSE06": 5.1, "DD-PBE0": 5.1, "HISS": 4.5, "HSE06, relaxed": 5.2}, "range_in_decades": 1.1, "H's_rate_over_D's": 1.2}}}, {"hop": "the proton moves to another O", "saddles_on_the_way": 1, "H_moves_Å": [2.53], "film's_change": {"furthest_move": "In by 0.50 Å", "bonds_made": "1 In–O"}, "saddle": {"its_unstable_mode_moves_most": "H", "hydrogen": [{"nearest_O_Å": 1.17, "next_O_Å": 1.31, "between_those_O_Å": 2.41, "nearest_O's_metals": "In at 2.07 Å (4 O), In at 2.26 Å (6 O), In at 2.31 Å (6 O)", "Bader_charge_e": 0.59}], "atoms_within_3.5_Å_of_the_moving_H_xyz": "H 0.00 0.00 0.00; O -0.85 0.80 -0.06; O 0.45 -1.22 0.16; In -1.30 -0.90 1.44; In -0.23 1.04 -2.22; Zn 1.92 -0.18 1.83; O 0.10 -0.02 2.71; O 1.67 0.01 -2.26; O -0.92 -0.96 -2.50; In 0.85 -1.95 -1.93; O 1.10 2.41 -1.15; In -1.13 2.74 0.60; O 3.03 -0.01 0.34; O -2.69 -1.71 0.12", "imaginary_wavenumber_cm⁻¹": 1011}, "end": {"hydrogen_is": "a hydroxyl", "hydrogen": [{"nearest_O_Å": 1.007, "next_O_Å": 1.63, "between_those_O_Å": 2.53, "nearest_O's_metals": "In at 2.05 Å (4 O), In at 2.17 Å (5 O), In at 2.57 Å (6 O)", "Bader_charge_e": 0.62}]}, "end_over_the_start_eV": {"r²SCAN": 0.82, "HSE06": 0.87, "DD-PBE0": 0.87, "HISS": 0.98, "HSE06, relaxed": 0.87}, "barrier_eV": {"r²SCAN": 1.21, "HSE06": 1.3, "DD-PBE0": 1.31, "HISS": 1.47, "HSE06, relaxed": 1.3}, "barrier's_range_across_methods": {"eV": 0.26, "percent_of_their_mean": 20}, "zero-point_change_eV": -0.16, "rates": {"100 °C": {"prefactor_THz": 4400.0, "log10_of_the_rate_per_second": {"r²SCAN": -0.7, "HSE06": -1.9, "DD-PBE0": -2.0, "HISS": -4.2, "HSE06, relaxed": -1.9}, "range_in_decades": 3.5, "H's_rate_over_D's": 4.8}, "250 °C": {"prefactor_THz": 1100.0, "log10_of_the_rate_per_second": {"r²SCAN": 3.4, "HSE06": 2.5, "DD-PBE0": 2.5, "HISS": 0.9, "HSE06, relaxed": 2.5}, "range_in_decades": 2.5, "H's_rate_over_D's": 2.9}, "400 °C": {"prefactor_THz": 560.0, "log10_of_the_rate_per_second": {"r²SCAN": 5.7, "HSE06": 5.0, "DD-PBE0": 5.0, "HISS": 3.7, "HSE06, relaxed": 5.0}, "range_in_decades": 2.0, "H's_rate_over_D's": 2.3}}}]}, {"charge": "−1", "start": {"hydrogen_is": "H on metal", "hydrogen": [{"nearest_O_Å": 2.711, "its_metals": "In at 1.91 Å (5 O), In at 2.02 Å (5 O)", "Bader_charge_e": -0.49}]}, "search": "22 relaxations at neighbouring places, 12 NEBs and 26 saddles", "ionising": "It can give electrons to the conduction band, as it becomes a hydroxyl. In r²SCAN the lowest such way found has its top 1.01 eV over the start. That is only an upper bound, and has no rate, since the band lies well over its true edge at this k-point.", "hops": [{"hop": "H moves among the metals", "saddles_on_the_way": 2, "H_moves_Å": [3.94], "film's_change": {"furthest_move": "O by 1.81 Å", "move_over_0.5_Å": "11 O, 2 In and 2 Zn", "bonds_broken": "3 In–O and 5 Zn–O", "bonds_made": "4 In–O and 3 Zn–O"}, "saddle": {"its_unstable_mode_moves_most": "H", "hydrogen": [{"nearest_O_Å": 2.257, "its_metals": "In at 1.71 Å (5 O), In at 2.01 Å (5 O)", "Bader_charge_e": -0.4}], "atoms_within_3.5_Å_of_the_moving_H_xyz": "H 0.00 0.00 0.00; In -0.60 -0.37 -1.56; In 0.98 0.66 1.63; O -0.80 -0.60 2.02; O 1.20 2.27 0.32; O 2.53 -0.40 0.62; O 1.54 0.33 -2.20; In 0.00 -2.47 1.43; O -1.32 -2.56 -0.29; O -2.63 -0.25 -1.20; In -2.18 1.11 1.75; O -2.05 2.49 -0.08; O -0.82 1.20 -3.08; O -0.46 1.93 2.81; In 2.16 2.25 -1.55", "imaginary_wavenumber_cm⁻¹": 149}, "end": {"hydrogen_is": "H on metal", "hydrogen": [{"nearest_O_Å": 2.504, "its_metals": "In at 1.78 Å (5 O), In at 2.07 Å (5 O)", "Bader_charge_e": -0.42}]}, "end_over_the_start_eV": {"r²SCAN": 0.42, "HSE06": 0.4, "DD-PBE0": 0.41, "HISS": 0.38, "HSE06, relaxed": 0.4}, "barrier_eV": {"r²SCAN": 0.76, "HSE06": 0.79, "DD-PBE0": 0.79, "HISS": 0.86, "HSE06, relaxed": 0.78}, "barrier's_range_across_methods": {"eV": 0.1, "percent_of_their_mean": 13}, "zero-point_change_eV": -0.03, "rates": {"100 °C": {"prefactor_THz": 15.0, "log10_of_the_rate_per_second": {"r²SCAN": 2.9, "HSE06": 2.5, "DD-PBE0": 2.5, "HISS": 1.5, "HSE06, relaxed": 2.6}, "range_in_decades": 1.4, "H's_rate_over_D's": 1.0}, "250 °C": {"prefactor_THz": 16.0, "log10_of_the_rate_per_second": {"r²SCAN": 5.9, "HSE06": 5.6, "DD-PBE0": 5.6, "HISS": 4.9, "HSE06, relaxed": 5.7}, "range_in_decades": 1.0, "H's_rate_over_D's": 1.0}, "400 °C": {"prefactor_THz": 17.0, "log10_of_the_rate_per_second": {"r²SCAN": 7.5, "HSE06": 7.3, "DD-PBE0": 7.3, "HISS": 6.8, "HSE06, relaxed": 7.4}, "range_in_decades": 0.8, "H's_rate_over_D's": 1.1}}}, {"hop": "H moves among the metals", "saddles_on_the_way": 2, "H_moves_Å": [2.79], "film's_change": {"furthest_move": "O by 1.81 Å", "move_over_0.5_Å": "3 O and 1 Zn", "bonds_broken": "2 In–O and 1 Zn–O", "bonds_made": "2 In–O and 1 Zn–O"}, "saddle": {"its_unstable_mode_moves_most": "H", "hydrogen": [{"nearest_O_Å": 2.29, "its_metals": "In at 1.76 Å (4 O), In at 1.85 Å (5 O)", "Bader_charge_e": -0.38}], "atoms_within_3.5_Å_of_the_moving_H_xyz": "H 0.00 0.00 0.00; In 1.36 -0.37 1.05; In -0.23 0.52 -1.76; O -1.51 -1.64 -0.52; O -0.51 -0.58 2.29; O 1.71 1.58 -1.01; Zn -2.31 -0.82 0.97; O -1.46 2.08 -0.97; O 2.79 -1.18 -0.36; O 0.59 -1.13 -2.81; Zn 1.83 -2.26 -1.66; O -2.75 0.86 1.73; O 2.62 1.12 1.82", "imaginary_wavenumber_cm⁻¹": 153}, "end": {"hydrogen_is": "H on metal", "hydrogen": [{"nearest_O_Å": 2.169, "its_metals": "In at 1.87 Å (5 O), In at 1.89 Å (5 O)", "Bader_charge_e": -0.41}]}, "end_over_the_start_eV": {"r²SCAN": 0.97, "HSE06": 0.87, "DD-PBE0": 0.87, "HISS": 0.81, "HSE06, relaxed": 0.85}, "barrier_eV": {"r²SCAN": 1.16, "HSE06": 1.02, "DD-PBE0": 1.03, "HISS": 0.91, "HSE06, relaxed": 0.99}, "barrier's_range_across_methods": {"eV": 0.25, "percent_of_their_mean": 25}, "zero-point_change_eV": 0.04, "rates": {"100 °C": {"prefactor_THz": 8.1, "log10_of_the_rate_per_second": {"r²SCAN": -2.8, "HSE06": -0.9, "DD-PBE0": -1.0, "HISS": 0.6, "HSE06, relaxed": -0.5}, "range_in_decades": 3.4, "H's_rate_over_D's": 0.9}, "250 °C": {"prefactor_THz": 12.0, "log10_of_the_rate_per_second": {"r²SCAN": 1.9, "HSE06": 3.3, "DD-PBE0": 3.2, "HISS": 4.3, "HSE06, relaxed": 3.5}, "range_in_decades": 2.4, "H's_rate_over_D's": 1.0}, "400 °C": {"prefactor_THz": 15.0, "log10_of_the_rate_per_second": {"r²SCAN": 4.5, "HSE06": 5.5, "DD-PBE0": 5.5, "HISS": 6.4, "HSE06, relaxed": 5.7}, "range_in_decades": 1.9, "H's_rate_over_D's": 1.0}}, "notes": ["At the end, in r²SCAN, the highest filled level lies over the conduction edge or within 0.3 eV of it, so in a larger cell the band may take its electrons."]}]}], "note_on_the_runs": "A run of rough relaxations has up to four, with the time of all and the steps of the longest.", "run_times": ["rough r²SCAN relaxations of a search, in our DFT code, 4 runs (169 atoms): 259 to 825 s each on 4 vCPUs (AMD EPYC).", "rough r²SCAN bands, with their saddles and descents, in our DFT code, 38 runs (169 atoms): 108 to 2,032 s each on 8 vCPUs (AMD EPYC, Intel Xeon).", "r²SCAN saddle search and single point, in our DFT code, 8 runs (169 atoms): 220 to 491 s each on 8 vCPUs (AMD EPYC, AMD EPYC 9755).", "a rough r²SCAN saddle and its descents, in our DFT code, 2 runs (169 atoms): 497 to 1,238 s each on 4 vCPUs (Intel Xeon).", "single points in HSE06, DD-PBE0, HISS, with the search for lower states, in our DFT code, 5 runs (169 atoms): 39 to 64 s each on one H100.", "HSE06 saddle search and single point, in our DFT code, 2 runs (169 atoms): 43 to 44 s each on one H100.", "r²SCAN relaxation and single point, in our DFT code, 7 runs (169 atoms): 173 to 351 s each on 8 vCPUs (AMD EPYC, AMD EPYC 9755, Intel Xeon).", "HSE06 relaxation and single point, in our DFT code, 2 runs (169 atoms): 24 s each on one H100.", "the whole cell's rough r²SCAN force constants, by finite differences, in our DFT code, 7 runs (169 atoms): 169 to 210 s each on one H200.", "the whole cell's rough r²SCAN force constants, by finite differences, in our DFT code, 5 runs (169 atoms): 188 to 222 s each on one H100.", "HSE06 saddle search and single point, in our DFT code, 5 runs (169 atoms): 27 to 37 s each on one H200.", "single points in HSE06, DD-PBE0, HISS, with the search for lower states, in our DFT code, 9 runs (169 atoms): 37 to 51 s each on one H200.", "HSE06 relaxation and single point, in our DFT code, 5 runs (169 atoms): 20 to 28 s each on one H200.", "rough r²SCAN relaxations of a search, in our DFT code, 6 runs (169 atoms): 98 to 497 s each on 8 vCPUs (AMD EPYC, Intel Xeon).", "single points in r²SCAN, HSE06, DD-PBE0, HISS, with the search for lower states, in our DFT code, 4 runs (169 atoms): 42 to 60 s each on one H100."]}